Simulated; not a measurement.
{"compound": "La(C8H17N2)3", "formula": "C24H51LaN6", "g_per_mol": 562.6, "ligands_with_charges_guessed_from_their_bond_lengths": {"C8H17N2": "CC[N-]C(C)=NC(C)(C)C, bound by 2 N in the start"}, "crystal": "This packing is hypothetical. The start is the measured structure of Gd(C8H17N2)3 (at 143 K, Michael Krasnopolski et al., 2013, doi:10.1021/ic301826s; COD 4331683), with its Gd replaced by La. A real crystal of the compound, if there is one, may pack or join in another way, which would probably make it less volatile. As it's used here, it's in P2_1/c and is made of molecules, with 4 C24H51LaN6 in a primitive cell.", "method": "Plane-wave PAW DFT in VASP 6.6.1, at 520 eV, without spin–orbit coupling. rev-vdW-DF2 relaxed the crystal, with its cell and in its starting symmetry unless a mode at Γ proved clearly unstable, and the free molecule. r²SCAN-D4, r²SCAN+rVV10 and, in all but the dearest crystals, PBE0-D4 are single points on those structures. The compound is taken to stay this crystal and to evaporate whole: melting, other crystal forms, the loss of a ligand and decomposition weren't calculated, so a value doesn't show that it can be sublimed. Each molecule is in a cube that keeps it over 9 Å from its images, with a dipole correction. The crystal's k-mesh is 2×1×1 for its energies, in a primitive cell of 9.5×15.5×19.5 Å, and repeats over at least 10.5 Å for its relaxation. PBE0's exact exchange is cut off at 7 Å in both phases. No larger or smaller molecule was tried in the vapour. Its vibrations weren't calculated, so it has no vapour pressure, and the crystal's stability is untested.", "known_errors": ["In a check against measurements, rev-vdW-DF2 met our marks for enthalpies and temperatures, but missed our mark for changes between like compounds. They're mostly halides, carbonyls, cyclopentadienyls and β-diketonates, with no amide or alkoxide. Some vibrations, single points and gases' shapes were redone after its first scores.", "On 69 measured crystals the enthalpy's mean error was 13% in rev-vdW-DF2, 13% in r²SCAN-D4, 19% in r²SCAN+rVV10 and 11% in PBE0-D4, with biases of +8%, +3%, +17% and +3%. Part of that is the measurements', as two of one compound differ by 13% on average, in the 39 that have several. In rev-vdW-DF2 the change between 92 like pairs was off by 14 kJ/mol (81% of its mean size), with the right sign in 40 of the 53 changes of 10 kJ/mol or more.", "On 29, the kelvins at which a measured pressure is reached were off by 8%, 12%, 8% and 12%, in that order of methods, and the pressures by a mean 1.0, 1.6, 1.0 and 1.7 powers of ten. For the 16 metal-organics, hypothetical packings included, log10 of the calculated pressure over the measured one averaged +1.2, +1.9, +0.1 and +2.4, and 9 M(acac)3's entropies of sublimation were 12 to 20% too high, which r²SCAN+rVV10's high enthalpies offset.", "Hypothetical packings were off by 24% in 25 enthalpies and 15% in 6 temperatures, in rev-vdW-DF2. The worst temperature, ZrBr4's, was off by -44%.", "A second DFT program, our DFT code, repeated 44 early crystals' static energies on the same structures. It differed by a mean 1.5% in r²SCAN+rVV10, but was always lower in rev-vdW-DF2: by 4 to 7% for compounds with carbon, and by up to 18% for halides.", "In small crystals, 680 eV (six tested) or finer grids (five) moved the static energies by 0.6% at most. Another 3 Å on the least vacuum and the mesh's least repeat (eleven) moved them by up to 0.3%, or 2% in SbI3. A larger cell for the vibrations moved six crystals' entropies by up to 1.6%, and their lowest optical modes by up to 7%, but in 39 whose first cell had forces of over 0.04 eV/Å it moved the entropy by up to 6%, and in 17 of those a low mode by 10 to 58%. ", "For a random 30 early molecules of over 35 atoms, a longer search of the gas's shapes, from another seed, gained at most 0.6 kJ/mol (0.3% of the static energy). "], "spin": {"net_unpaired_electrons": "0", "about": "No other spin of the crystal's own molecule was calculated."}, "sublimation": [{"change": "La(C8H17N2)3, crystal → La(C8H17N2)3, gas", "static_energy_kJ_per_mol": {"rev-vdW-DF2": 157.1, "r²SCAN-D4": 138.8, "r²SCAN+rVV10": 162.9, "PBE0-D4": 128.5, "range": "34.4 kJ/mol, 23% of their mean size"}, "enthalpy_at_298_K_kJ_per_mol_guessed_as_2RT_less": {"rev-vdW-DF2": 152.1, "r²SCAN-D4": 133.9, "r²SCAN+rVV10": 158.0, "PBE0-D4": 123.6, "range": "34.4 kJ/mol, 24% of their mean size"}}], "parts_of_the_first_static_energy_kJ_per_mol": {"parting_the_rigid_molecules_in_rev-vdW-DF2": 164.6, "their_relaxing_in_the_gas_in_rev-vdW-DF2": -7.5, "the_D4_term_of_r²SCAN-D4": 99.7, "the_D4_term_of_PBE0-D4": 155.9}, "in_rev-vdW-DF2": {"mean_bonds_Å": {"relaxed_crystal": {"La–N": 2.53}, "gas": {"La–N": 2.526}}, "crystal": {"density_g_per_cm3": 1.316, "short_contacts_between_molecules_Å": {"H···H": 2.07, "C···H": 2.82, "N···H": 2.84}, "space_group": "P2_1/c", "hall_symbol": "-P 2ybc", "cell_Å_and_degrees": [9.504, 19.539, 16.776, 90.0, 114.253, 90.0], "fractional_sites": "La 0.2497 0.9025 0.2650; N 0.2548 0.8144 0.3772; N 0.2074 0.9308 0.1091; N 0.4474 0.9887 0.3550; N 0.3894 0.7882 0.2969; N 0.0159 0.8738 0.1273; N 0.1987 0.0147 0.3231; C 0.0916 0.8573 0.4466; C 0.4319 0.9951 0.1150; C 0.6950 0.9393 0.3759; C 0.6180 0.7189 0.3076; C 0.3464 0.6832 0.2044; C 0.4635 0.7890 0.1768; C 0.8753 0.7665 0.0572; C 0.7271 0.8750 0.0567; C 0.8758 0.8133 0.1951; C 0.9243 0.0186 0.2436; C 0.0715 0.1277 0.2716; C 0.0369 0.0652 0.3947; C 0.3532 0.6962 0.3944; C 0.9915 0.8949 0.9724; C 0.4083 0.0948 0.4236; C 0.1862 0.7974 0.4375; C 0.2836 0.9581 0.0567; C 0.6129 0.9986 0.3980; C 0.4536 0.7438 0.2496; C 0.8752 0.8334 0.1062; C 0.0640 0.0572 0.3107; C 0.3340 0.7671 0.3544; C 0.0700 0.8992 0.0712; C 0.3475 0.0324 0.3656; H 0.0384 0.8449 0.4920; H 0.9984 0.8701 0.3828; H 0.1645 0.9032 0.4710; H 0.5136 0.9594 0.1623; H 0.4895 0.0177 0.0760; H 0.4072 0.0362 0.1526; H 0.8210 0.9453 0.4084; H 0.6622 0.9370 0.3047; H 0.6633 0.8900 0.3961; H 0.6945 0.7631 0.3356; H 0.6658 0.6884 0.2692; H 0.6208 0.6869 0.3622; H 0.3438 0.6438 0.2505; H 0.3835 0.6582 0.1575; H 0.2277 0.7022 0.1677; H 0.5378 0.8338 0.2052; H 0.3479 0.8074 0.1325; H 0.5127 0.7601 0.1377; H 0.8806 0.7756 0.9938; H 0.7697 0.7366 0.0447; H 0.9758 0.7351 0.0973; H 0.7103 0.8876 0.9895; H 0.7315 0.9234 0.0915; H 0.6252 0.8461 0.0531; H 0.9835 0.7864 0.2359; H 0.7780 0.7796 0.1868; H 0.8662 0.8593 0.2306; H 0.9388 0.0103 0.1823; H 0.8161 0.0472 0.2283; H 0.9121 0.9682 0.2697; H 0.0864 0.1211 0.2103; H 0.1673 0.1591 0.3161; H 0.9641 0.1566 0.2573; H 0.0397 0.0147 0.4244; H 0.9229 0.0884 0.3795; H 0.1241 0.0977 0.4437; H 0.3905 0.7009 0.4656; H 0.2415 0.6691 0.3694; H 0.4369 0.6644 0.3823; H 0.9783 0.9467 0.9437; H 0.0647 0.8656 0.9477; H 0.8775 0.8710 0.9478; H 0.3199 0.1209 0.4384; H 0.4572 0.1318 0.3923; H 0.5030 0.0800 0.4861; H 0.1096 0.7518 0.4152; H 0.2754 0.7839 0.5032; H 0.2081 0.9942 0.0061; H 0.3130 0.9169 0.0202; H 0.6541 0.0021 0.4702; H 0.6485 0.0473 0.3774"}, "gas": {"La(C8H17N2)3": {"search": "The learned potential OrbMol-v2 relaxed 40 shaken starts, with any groups turned, and no other isomer tried. DFT relaxed the shape that it has in the crystal's start, and the potential's lowest. They ended within 0.3 kJ/mol.", "ligand_atoms_at_bonding_distance": "La has 6 N", "dipole_D": 0.55, "structure_Å": "La 0.177 -0.110 0.121; N 1.495 1.525 1.505; N -1.909 -0.657 -1.184; N 0.651 -2.406 1.032; N -0.681 1.278 2.074; N -0.814 1.224 -1.791; N 1.680 -1.861 -0.906; C 3.769 1.437 0.639; C -2.706 -2.827 -0.407; C -0.454 -2.596 3.197; C -1.979 1.091 4.210; C -2.393 3.025 2.608; C -3.003 0.707 1.976; C -1.596 3.604 -1.802; C -0.571 2.564 -3.890; C 0.805 2.985 -1.863; C 2.342 -0.619 -2.835; C 1.332 -2.859 -3.177; C 3.678 -2.618 -2.206; C 0.777 2.844 3.457; C -3.175 0.848 -2.670; C 1.537 -4.316 -0.250; C 2.841 2.022 1.700; C -3.036 -1.566 -1.200; C 0.227 -3.341 2.054; C -1.961 1.550 2.737; C -0.596 2.565 -2.348; C 2.250 -2.039 -2.247; C 0.493 1.865 2.334; C -1.930 0.491 -1.881; C 1.304 -2.830 -0.064; H 4.805 1.777 0.786; H 3.448 1.745 -0.369; H 3.757 0.335 0.678; H -2.483 -2.584 0.644; H -3.548 -3.536 -0.424; H -1.818 -3.325 -0.830; H -0.754 -3.287 3.999; H -1.358 -2.076 2.840; H 0.222 -1.836 3.621; H -1.681 0.034 4.275; H -2.993 1.190 4.631; H -1.296 1.673 4.845; H -1.731 3.714 3.151; H -3.413 3.162 3.002; H -2.392 3.320 1.547; H -2.750 -0.365 2.034; H -3.026 0.994 0.912; H -4.010 0.844 2.400; H -2.631 3.409 -2.113; H -1.328 4.616 -2.148; H -1.566 3.600 -0.700; H -1.547 2.320 -4.333; H 0.157 1.820 -4.249; H -0.269 3.553 -4.270; H 0.851 2.987 -0.761; H 1.060 3.996 -2.221; H 1.568 2.286 -2.241; H 1.340 -0.160 -2.894; H 2.771 -0.634 -3.849; H 2.982 0.015 -2.199; H 0.322 -2.417 -3.178; H 1.242 -3.911 -2.872; H 1.717 -2.843 -4.210; H 4.307 -2.003 -1.542; H 4.126 -2.607 -3.213; H 3.710 -3.652 -1.837; H 1.593 2.453 4.086; H 1.131 3.800 3.039; H -0.085 3.041 4.096; H -3.395 0.045 -3.391; H -4.042 0.909 -1.992; H -3.094 1.788 -3.217; H 2.102 -4.561 -1.151; H 0.571 -4.847 -0.285; H 2.084 -4.713 0.621; H 2.882 3.131 1.642; H 3.234 1.756 2.704; H -3.308 -1.859 -2.236; H -3.949 -1.098 -0.768; H 1.091 -3.907 2.464; H -0.474 -4.105 1.654"}}}, "run_times": ["r²SCAN single point on a molecule, to choose its spin, in VASP (82 atoms): 102 s on 32 vCPUs (AMD EPYC).", "rev-vdW-DF2 relaxation of a crystal and its cell in VASP (328 atoms): 5,915 s on 32 vCPUs (AMD EPYC).", "single points on a crystal, up to r²SCAN+rVV10, in VASP (328 atoms): 1,828 s on 32 vCPUs (Intel Xeon).", "single points on a crystal, up to PBE0, in VASP (328 atoms): 5,302 s on 32 vCPUs (AMD EPYC).", "rev-vdW-DF2 single point on a molecule in its crystal's shape, in VASP (82 atoms): 160 s on 32 vCPUs (AMD EPYC).", "a search of a molecule's shapes, with the learned potential OrbMol-v2 (82 atoms): 333 s on 8 vCPUs (Intel Xeon).", "rev-vdW-DF2 relaxation of a molecule in VASP, 2 runs (82 atoms): 1,581 to 1,911 s each on 32 vCPUs (AMD EPYC, Intel Xeon).", "single points on a molecule, up to r²SCAN+rVV10, in VASP (82 atoms): 703 s on 32 vCPUs (AMD EPYC).", "single points on a molecule, up to PBE0, in VASP (82 atoms): 520 s on 32 vCPUs (Intel Xeon)."]}